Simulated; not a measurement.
{"series": "Nb(CH3)* → Nb* + CH3* on NbSi₂(10-12)", "what_changes": "the layer that covers the face", "about": "These values are gathered from the members' own records, and the series may have further members that aren't given here. A pair of members is compared in the methods that have both. The methods disagree on it if two put it in opposite orders, each by more than any stated margin, and it's otherwise too close to tell if one is within that margin. Signs are counted likewise. A percentage is null where the mean size is within the margin. Agreement between methods doesn't show that they're right.", "quantities": [{"quantity": "the top above the reactants, in eV", "methods_and_checks": ["Plane-wave PAW DFT. rev-vdW-DF2 made the structures and vibrations, from starts that learned potentials proposed, and r²SCAN+rVV10, optB88-vdW and RPBE are single points on those structures. optB88-vdW is close kin to rev-vdW-DF2, so their agreement shows little. RPBE has no dispersion, so it binds large fragments too weakly, to the slab and to each other. A star marks what is adsorbed. Energies are electronic, with no zero-point energy unless they say so. PET-MAD ran with D3 dispersion. A covered cell keeps its whole layer, and no barrier to getting through that is counted. Against 15 barriers of small molecules on Ru, Rh, Ir and NiAl, derived from measurements (three are those of functionals that match molecular beams, one of them RPBE), the mean absolute error was 0.41 eV (46% of the mean size) in rev-vdW-DF2, 0.50 (55%) in r²SCAN+rVV10, 0.35 (39%) in optB88-vdW and 0.16 (18%) in RPBE. On average rev-vdW-DF2 put the 7 from the gas 0.56 eV (77%) too low, the 5 splittings on the surface 0.29 eV (31%) too low and the 3 recombinations 0.28 eV (22%) too high. In rev-vdW-DF2, 29 differences between them of over 0.2 eV (0.87 on average) were 58% off, and 86% had the right sign. So rev-vdW-DF2 missed our pass mark (0.2 eV and 25%, with differences under 50% off and 85% right in sign). RPBE met it. Trends between faces are barely tested. No measured case had a halogen, a precursor or a large ligand, or was on Mo or a silicide. That check is of clean faces. Among spectators only two values were checked, water's binding among O on Ru and CO's barrier to burning among O on Rh (with 0.44 of a layer, against the measured 0.5), and the mean absolute error was 0.18 eV (20% of the mean size) in rev-vdW-DF2, 0.33 (37%) in r²SCAN+rVV10, 0.18 (21%) in optB88-vdW and 0.27 (30%) in RPBE. These are too few for a pass."], "members": [{"member": "none", "note": "The saddle's mode hardly changes the reacting Nb–C distance, so it's mainly another motion, such as a turn, a slide or an approach to the slab.", "rev-vdW-DF2": 0.56, "r²SCAN+rVV10": 0.63, "optB88-vdW": 0.51, "RPBE": 0.65}, {"member": "Si*, 15 in the cell, or 9.8 a nm²", "note": "Its own record lists doubts.", "rev-vdW-DF2": 0.51, "r²SCAN+rVV10": 0.58, "optB88-vdW": 0.57, "RPBE": 0.59}], "agreement": {"margin": 0.05, "all methods but RPBE": {"on_each_member's_sign": {"agree": 2, "disagree": 0}, "on_each_pair's_order": {"agree": 0, "disagree": 0, "too_close_to_tell": 1}}, "all methods": {"on_each_member's_sign": {"agree": 2, "disagree": 0}, "on_each_pair's_order": {"agree": 0, "disagree": 1}}, "r²SCAN+rVV10 against rev-vdW-DF2": {"on_each_member's_sign": {"agree": 2, "disagree": 0}, "on_each_pair's_order": {"agree": 0, "disagree": 0, "too_close_to_tell": 1}, "mean_difference": 0.07, "mean_absolute_difference_as_percent_of_the_mean_size": 13.1, "mean_absolute_difference_in_changes_between_members_as_percent_of_their_mean_size": 0.0}, "optB88-vdW against rev-vdW-DF2": {"on_each_member's_sign": {"agree": 2, "disagree": 0}, "on_each_pair's_order": {"agree": 0, "disagree": 0, "too_close_to_tell": 1}, "mean_difference": 0.005, "mean_absolute_difference_as_percent_of_the_mean_size": 10.3, "mean_absolute_difference_in_changes_between_members_as_percent_of_their_mean_size": 220.0}, "RPBE against rev-vdW-DF2": {"on_each_member's_sign": {"agree": 2, "disagree": 0}, "on_each_pair's_order": {"agree": 0, "disagree": 0, "too_close_to_tell": 1}, "mean_difference": 0.085, "mean_absolute_difference_as_percent_of_the_mean_size": 15.9, "mean_absolute_difference_in_changes_between_members_as_percent_of_their_mean_size": 20.0}}}]}